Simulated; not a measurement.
{"series": "Wet etching by water, with 3 further water molecules: Si–Si bonds of a centre with F in cages cut from silicon", "what_changes": "the site", "about": "These values are gathered from the members' own records, and the series may have further members that aren't given here. A pair of members is compared in the methods that have both. The methods disagree on it if two put it in opposite orders, each by more than any stated margin, and it's otherwise too close to tell if one is within that margin. Signs are counted likewise. A percentage is null where the mean size is within the margin. Agreement between methods doesn't show that they're right.", "quantities": [{"quantity": "the free-energy barrier at 25 °C, in kJ/mol, as the largest rise from the separate reactants, their complex or an intermediate", "methods_and_checks": ["Each cluster is a free molecule, whose name gives the bond that breaks after a dash, or as atoms 1 and 2 of its SMILES, and one step's rate isn't a film's etch rate. The functionals' values are def2-TZVPD single points by PySCF 2.15.1, in SMD water unless another continuum is named, on B3LYP-D4's structures, which a learned potential proposed, and with B3LYP-D4's vibrations. Any CCSD(T) is Psi4 1.11's DLPNO, with MP2's correction to the basis limit and ωB97M-V's solvation. The separate reactants are the cluster alone, and the etchant with its waters, each at 1 mol/L but for water, which is pure. Every method's barrier is along the path whose top is the lowest found by ωB97M-V, though it may start from a minimum beside that path, and every method's highest free energy is on that same path, which needn't be the lowest by the other methods. These calculations missed their check against measurements. ωB97M-V's barriers are 13 kJ/mol (17%) off on average for molecules in water, and order 49 of 53 clearly different pairs rightly, but its differences are about as far off as the measured ones are large. Against films' etch rates it's 27 kJ/mol (30%) off for Si, Ge and their compounds, and 44 (54%) too low for metals' oxides. It orders only 24 of 35 clear pairs of films rightly, and wrongly makes nitride faster than silica in dilute HF, and Ge slower than Si in H₂O₂."], "members": [{"member": "SiF–Si at a corner of a ten-atom cage cut from silicon and capped with H, as on a (111) face", "note": "Associative. Its record lists a doubt.", "ωB97M-V": 101.6, "PBE0-D3(BJ)": 105.7, "r²SCAN-D4": 101.9, "LC-ωPBE-D3(BJ)": 117.9, "ωB97M-V in C-PCM": 113.0}, {"member": "SiF₂–Si on an edge of a ten-atom cage cut from silicon and capped with H, as on a (100) face", "note": "Associative.", "ωB97M-V": 53.6, "PBE0-D3(BJ)": 56.6, "r²SCAN-D4": 53.3, "LC-ωPBE-D3(BJ)": 70.8, "ωB97M-V in C-PCM": 70.5}, {"member": "SiF–Si across the dimer of a nine-atom cage cut from Si(100) and capped with H", "note": "Associative.", "ωB97M-V": 76.6, "PBE0-D3(BJ)": 72.0, "r²SCAN-D4": 64.9, "LC-ωPBE-D3(BJ)": 82.4, "ωB97M-V in C-PCM": 87.4}, {"member": "SiF–Si under the dimer of a nine-atom cage cut from Si(100) and capped with H", "note": "Direct.", "ωB97M-V": 93.4, "PBE0-D3(BJ)": 96.0, "r²SCAN-D4": 88.1, "LC-ωPBE-D3(BJ)": 108.8, "ωB97M-V in C-PCM": 107.0}], "agreement": {"margin": 4.0, "all methods": {"on_each_member's_sign": {"agree": 4, "disagree": 0}, "on_each_pair's_order": {"agree": 6, "disagree": 0}}, "PBE0-D3(BJ) against ωB97M-V": {"on_each_member's_sign": {"agree": 4, "disagree": 0}, "on_each_pair's_order": {"agree": 6, "disagree": 0}, "mean_difference": 1.28, "mean_absolute_difference_as_percent_of_the_mean_size": 4.4, "mean_absolute_difference_in_changes_between_members_as_percent_of_their_mean_size": 16.5}, "r²SCAN-D4 against ωB97M-V": {"on_each_member's_sign": {"agree": 4, "disagree": 0}, "on_each_pair's_order": {"agree": 6, "disagree": 0}, "mean_difference": -4.25, "mean_absolute_difference_as_percent_of_the_mean_size": 5.4, "mean_absolute_difference_in_changes_between_members_as_percent_of_their_mean_size": 25.5}, "LC-ωPBE-D3(BJ) against ωB97M-V": {"on_each_member's_sign": {"agree": 4, "disagree": 0}, "on_each_pair's_order": {"agree": 6, "disagree": 0}, "mean_difference": 13.7, "mean_absolute_difference_as_percent_of_the_mean_size": 16.8, "mean_absolute_difference_in_changes_between_members_as_percent_of_their_mean_size": 21.8}, "ωB97M-V in C-PCM against ωB97M-V": {"on_each_member's_sign": {"agree": 4, "disagree": 0}, "on_each_pair's_order": {"agree": 6, "disagree": 0}, "mean_difference": 13.2, "mean_absolute_difference_as_percent_of_the_mean_size": 16.2, "mean_absolute_difference_in_changes_between_members_as_percent_of_their_mean_size": 12.7}}}, {"quantity": "the path's highest free energy above the separate reactants at 25 °C, in kJ/mol", "methods_and_checks": ["Each cluster is a free molecule, whose name gives the bond that breaks after a dash, or as atoms 1 and 2 of its SMILES, and one step's rate isn't a film's etch rate. The functionals' values are def2-TZVPD single points by PySCF 2.15.1, in SMD water unless another continuum is named, on B3LYP-D4's structures, which a learned potential proposed, and with B3LYP-D4's vibrations. Any CCSD(T) is Psi4 1.11's DLPNO, with MP2's correction to the basis limit and ωB97M-V's solvation. The separate reactants are the cluster alone, and the etchant with its waters, each at 1 mol/L but for water, which is pure. Every method's barrier is along the path whose top is the lowest found by ωB97M-V, though it may start from a minimum beside that path, and every method's highest free energy is on that same path, which needn't be the lowest by the other methods. These calculations missed their check against measurements. ωB97M-V's barriers are 13 kJ/mol (17%) off on average for molecules in water, and order 49 of 53 clearly different pairs rightly, but its differences are about as far off as the measured ones are large. Against films' etch rates it's 27 kJ/mol (30%) off for Si, Ge and their compounds, and 44 (54%) too low for metals' oxides. It orders only 24 of 35 clear pairs of films rightly, and wrongly makes nitride faster than silica in dilute HF, and Ge slower than Si in H₂O₂."], "members": [{"member": "SiF–Si at a corner of a ten-atom cage cut from silicon and capped with H, as on a (111) face", "ωB97M-V": 101.6, "PBE0-D3(BJ)": 105.7, "r²SCAN-D4": 101.9, "LC-ωPBE-D3(BJ)": 117.9, "ωB97M-V in C-PCM": 113.0}, {"member": "SiF₂–Si on an edge of a ten-atom cage cut from silicon and capped with H, as on a (100) face", "ωB97M-V": 53.6, "PBE0-D3(BJ)": 56.6, "r²SCAN-D4": 53.3, "LC-ωPBE-D3(BJ)": 70.8, "ωB97M-V in C-PCM": 70.5}, {"member": "SiF–Si across the dimer of a nine-atom cage cut from Si(100) and capped with H", "ωB97M-V": 76.6, "PBE0-D3(BJ)": 72.0, "r²SCAN-D4": 64.9, "LC-ωPBE-D3(BJ)": 82.4, "ωB97M-V in C-PCM": 87.4}, {"member": "SiF–Si under the dimer of a nine-atom cage cut from Si(100) and capped with H", "ωB97M-V": 93.4, "PBE0-D3(BJ)": 96.0, "r²SCAN-D4": 88.1, "LC-ωPBE-D3(BJ)": 108.8, "ωB97M-V in C-PCM": 107.0}], "agreement": {"margin": 4.0, "all methods": {"on_each_member's_sign": {"agree": 4, "disagree": 0}, "on_each_pair's_order": {"agree": 6, "disagree": 0}}, "PBE0-D3(BJ) against ωB97M-V": {"on_each_member's_sign": {"agree": 4, "disagree": 0}, "on_each_pair's_order": {"agree": 6, "disagree": 0}, "mean_difference": 1.28, "mean_absolute_difference_as_percent_of_the_mean_size": 4.4, "mean_absolute_difference_in_changes_between_members_as_percent_of_their_mean_size": 16.5}, "r²SCAN-D4 against ωB97M-V": {"on_each_member's_sign": {"agree": 4, "disagree": 0}, "on_each_pair's_order": {"agree": 6, "disagree": 0}, "mean_difference": -4.25, "mean_absolute_difference_as_percent_of_the_mean_size": 5.4, "mean_absolute_difference_in_changes_between_members_as_percent_of_their_mean_size": 25.5}, "LC-ωPBE-D3(BJ) against ωB97M-V": {"on_each_member's_sign": {"agree": 4, "disagree": 0}, "on_each_pair's_order": {"agree": 6, "disagree": 0}, "mean_difference": 13.7, "mean_absolute_difference_as_percent_of_the_mean_size": 16.8, "mean_absolute_difference_in_changes_between_members_as_percent_of_their_mean_size": 21.8}, "ωB97M-V in C-PCM against ωB97M-V": {"on_each_member's_sign": {"agree": 4, "disagree": 0}, "on_each_pair's_order": {"agree": 6, "disagree": 0}, "mean_difference": 13.2, "mean_absolute_difference_as_percent_of_the_mean_size": 16.2, "mean_absolute_difference_in_changes_between_members_as_percent_of_their_mean_size": 12.7}}}, {"quantity": "the free energy of the whole reaction with the neutral reagent, between separate molecules with no explicit water at 25 °C, in kJ/mol", "methods_and_checks": ["Each cluster is a free molecule, whose name gives the bond that breaks after a dash, or as atoms 1 and 2 of its SMILES, and one step's rate isn't a film's etch rate. The functionals' values are def2-TZVPD single points by PySCF 2.15.1, in SMD water unless another continuum is named, on B3LYP-D4's structures, which a learned potential proposed, and with B3LYP-D4's vibrations. Any CCSD(T) is Psi4 1.11's DLPNO, with MP2's correction to the basis limit and ωB97M-V's solvation. The separate reactants are the cluster alone, and the etchant with its waters, each at 1 mol/L but for water, which is pure.", "Against eight measured equilibria, ωB97M-V's net reactions are 28 kJ/mol (109%) too favourable for the four in which HF replaces a borate's OH, and 6 (47%) off on average for the rest."], "members": [{"member": "SiF–Si at a corner of a ten-atom cage cut from silicon and capped with H, as on a (111) face", "ωB97M-V": -60.0, "PBE0-D3(BJ)": -38.3, "r²SCAN-D4": -51.3, "LC-ωPBE-D3(BJ)": -45.9, "CCSD(T)": -49.3, "ωB97M-V in C-PCM": -61.3}, {"member": "SiF₂–Si on an edge of a ten-atom cage cut from silicon and capped with H, as on a (100) face", "ωB97M-V": -83.0, "PBE0-D3(BJ)": -61.2, "r²SCAN-D4": -75.7, "LC-ωPBE-D3(BJ)": -68.6, "CCSD(T)": -74.5, "ωB97M-V in C-PCM": -85.5}, {"member": "SiF–Si across the dimer of a nine-atom cage cut from Si(100) and capped with H", "ωB97M-V": -76.3, "PBE0-D3(BJ)": -56.8, "r²SCAN-D4": -71.5, "LC-ωPBE-D3(BJ)": -65.5, "CCSD(T)": -67.1, "ωB97M-V in C-PCM": -79.5}, {"member": "SiF–Si under the dimer of a nine-atom cage cut from Si(100) and capped with H", "ωB97M-V": -74.4, "PBE0-D3(BJ)": -53.9, "r²SCAN-D4": -68.5, "LC-ωPBE-D3(BJ)": -62.4, "CCSD(T)": -64.4, "ωB97M-V in C-PCM": -77.4}], "agreement": {"margin": 4.0, "all methods": {"on_each_member's_sign": {"agree": 4, "disagree": 0}, "on_each_pair's_order": {"agree": 4, "disagree": 0, "too_close_to_tell": 2}}, "PBE0-D3(BJ) against ωB97M-V": {"on_each_member's_sign": {"agree": 4, "disagree": 0}, "on_each_pair's_order": {"agree": 5, "disagree": 0, "too_close_to_tell": 1}, "mean_difference": 20.9, "mean_absolute_difference_as_percent_of_the_mean_size": 28.4, "mean_absolute_difference_in_changes_between_members_as_percent_of_their_mean_size": 11.4}, "r²SCAN-D4 against ωB97M-V": {"on_each_member's_sign": {"agree": 4, "disagree": 0}, "on_each_pair's_order": {"agree": 5, "disagree": 0, "too_close_to_tell": 1}, "mean_difference": 6.68, "mean_absolute_difference_as_percent_of_the_mean_size": 9.1, "mean_absolute_difference_in_changes_between_members_as_percent_of_their_mean_size": 18.5}, "LC-ωPBE-D3(BJ) against ωB97M-V": {"on_each_member's_sign": {"agree": 4, "disagree": 0}, "on_each_pair's_order": {"agree": 4, "disagree": 0, "too_close_to_tell": 2}, "mean_difference": 12.8, "mean_absolute_difference_as_percent_of_the_mean_size": 17.5, "mean_absolute_difference_in_changes_between_members_as_percent_of_their_mean_size": 18.2}, "CCSD(T) against ωB97M-V": {"on_each_member's_sign": {"agree": 4, "disagree": 0}, "on_each_pair's_order": {"agree": 5, "disagree": 0, "too_close_to_tell": 1}, "mean_difference": 9.6, "mean_absolute_difference_as_percent_of_the_mean_size": 13.1, "mean_absolute_difference_in_changes_between_members_as_percent_of_their_mean_size": 10.4}, "ωB97M-V in C-PCM against ωB97M-V": {"on_each_member's_sign": {"agree": 4, "disagree": 0}, "on_each_pair's_order": {"agree": 5, "disagree": 0, "too_close_to_tell": 1}, "mean_difference": -2.5, "mean_absolute_difference_as_percent_of_the_mean_size": 3.4, "mean_absolute_difference_in_changes_between_members_as_percent_of_their_mean_size": 8.7}}}]}